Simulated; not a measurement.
{"formula": "La3Rh", "space_group": "Pnma", "property": "plasma frequency and Fermi velocity", "method": {"name": "r²SCAN", "program": "The DFT code and BoltzTraP2 26.3.1", "known_error": "In our tests on 28 metals, its plasma frequencies missed the measured ones by 13% in the median and were mostly too high, most of all in the magnets Fe and FeSn, at 1.7 and 2.6 times the measured."}, "notes": ["BoltzTraP2 interpolated the bands from 1310 irreducible k-points. The sums over the Fermi surface are at 300 K, without spin–orbit coupling. The plasma frequency is Drude's, unscreened. All electrons are taken to have one mean free path λ, which isn't calculated. Correlations that make electrons heavier are left out.", "These are the figures of the magnetic order that is given, and can change much with that order."], "caution": "The crystal's structure or ground state is in some doubt; see the notes after the results.", "values": {"plasma_frequency_eV": 1.96, "rms_fermi_velocity_1e5_m_per_s": 2.14, "resistivity_times_mean_free_path_1e-16_ohm_m2": 29.6, "lowest_plasma_frequency_eV": 1.85, "highest_plasma_frequency_eV": 2.04, "resistivity_times_mean_free_path_along_best_axis_1e-16_ohm_m2": 28.4, "resistivity_times_mean_free_path_along_worst_axis_1e-16_ohm_m2": 31.3, "spin_polarisation_of_current_percent": 10}, "structure": {"cell": {"a": 7.35, "b": 10.294, "c": 6.702}, "sites": [["La", "4c", 0.0493, 0.25, 0.1445], ["La", "8d", 0.1598, 0.0686, 0.6716], ["Rh", "4c", 0.3718, 0.25, 0.9301]], "relaxed_in": "r²SCAN", "starting_structure": "a calculated one from the Alexandria database"}, "ground_state": {"method": "r²SCAN", "program": "dft", "energy_above_hull_meV_per_atom": 2, "magnetic_order": "ferromagnetic"}, "notes_on_the_results": {"notes": ["The plasma frequency is 2.04 eV along a, 1.99 along c and 1.85 along b, with a root mean square of 1.96.", "The resistivity times λ is 28.4 × 10⁻¹⁶ Ω m² along c, 29.2 along a and 31.3 along b, with a harmonic mean of 29.6.", "The mean plasma frequency is 1.45 eV for the majority spin and 1.32 eV for the minority spin, which add in squares. In these sums the two spins have 0.54 and 0.48 states per eV and atom, with root-mean-square velocities of 2.17 and 2.10 × 10⁵ m/s. With one relaxation time, the current's spin polarisation is 10%, in favour of the majority spin.", "The remaining notes are on the crystal's structure and ground state.", "DFT often gives a metal weak moments that the real one lacks, so this one's may not be real."]}, "run_times": {"this_property": ["r²SCAN single point with band energies, 12 runs (16 atoms, 180 k-points, spin-polarised): from 84 s (bands at 36 k-points) to 3.9 min (bands at 437 k-points) on 16 vCPUs (AMD EPYC), summing to 29 min.", "BoltzTraP2, band interpolation and Boltzmann transport, 5 runs (16 atoms): from 4 s (25 bands, 36 irreducible k-points) to 15 s (27 bands, 1,310 irreducible k-points) on 4 vCPUs (AMD EPYC), summing to 32 s.", "Together these used 7.8 vCPU-hours."]}}